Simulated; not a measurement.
{"formula": "C17H14BFN2O2", "space_group": "P2_1", "property": "band gap", "method": {"name": "HSE06, without phonons or spin–orbit coupling, but for the values that name the coupling", "program": "dft", "known_error": ""}, "notes": ["HSE06's band edges were sought on its k-mesh, at points where the ground state's bands lie at or near their edges, and where its own levels pointed to a narrower gap. So a place that symmetry doesn't fix is usually taken from those bands, and is only rough.", "Coordinates of k are in the reciprocal axes of the conventional cell."], "structure": {"cell": {"a": 11.593, "b": 5.583, "c": 12.158, "beta": 116.86}, "sites": [["C", "2a", -0.0013, 0, 0.3461], ["C", "2a", 0.0386, 0.7879, 0.413], ["C", "2a", 0.0886, 0.1452, 0.3318], ["C", "2a", 0.0942, 0.996, 0.0509], ["C", "2a", 0.1303, 0.9647, 0.9571], ["C", "2a", 0.1687, 0.7232, 0.4655], ["C", "2a", 0.2113, 0.7631, 0.9874], ["C", "2a", 0.2195, 0.0822, 0.382], ["C", "2a", 0.2218, 0.6741, 0.0989], ["C", "2a", 0.2579, 0.8683, 0.4497], ["C", "2a", 0.2883, 0.4745, 0.1746], ["C", "2a", 0.3321, 0.1878, 0.7255], ["C", "2a", 0.3416, 0.2837, 0.8349], ["C", "2a", 0.3828, 0.344, 0.1606], ["C", "2a", 0.4342, 0.1418, 0.2335], ["C", "2a", 0.4299, 0.4745, 0.8677], ["C", "2a", 0.4729, 0.4889, 0.7777], ["H", "2a", 0.0307, 0.1736, 0.5753], ["H", "2a", 0.0366, 0.1324, 0.0653], ["H", "2a", 0.0563, 0.309, 0.2786], ["H", "2a", 0.1025, 0.5514, 0.6946], ["H", "2a", 0.0999, 0.0767, 0.8764], ["H", "2a", 0.1461, 0.8047, 0.2157], ["H", "2a", 0.2, 0.5567, 0.5166], ["H", "2a", 0.2553, 0.6866, 0.934], ["H", "2a", 0.2746, 0.0416, 0.6694], ["H", "2a", 0.2906, 0.2203, 0.8847], ["H", "2a", 0.358, 0.8108, 0.4872], ["H", "2a", 0.4156, 0.398, 0.0943], ["H", "2a", 0.4217, 0.291, 0.6142], ["H", "2a", 0.463, 0.5872, 0.9485], ["B", "2a", 0.321, 0.2373, 0.3563], ["O", "2a", 0.252, 0.4204, 0.2592], ["O", "2a", 0.3982, 0.0762, 0.3166], ["N", "2a", 0.148, 0.8183, 0.1335], ["N", "2a", 0.4121, 0.3114, 0.693], ["F", "2a", 0.4114, 0.3603, 0.4615]], "relaxed_in": "r²SCAN+rVV10", "starting_structure": "a measured one from the Crystallography Open Database"}, "values": {"band_gap_eV": 2.62, "gap_type": "indirect", "valence_top_at": "zone-boundary point k = (0.5, 0, 0)", "conduction_bottom_at": "near k = (0.02, 0.46, −0.07)", "least_direct_gap_eV": 2.72, "least_direct_gap_at": "zone-boundary point k = (0, 0, 0.5)", "band_gap_with_spin_orbit_eV": 2.62}, "ground_state": {"method": "r²SCAN+rVV10", "program": "dft", "energy_above_hull_meV_per_atom": 223, "band_gap_eV": 2.07, "magnetic_order": "none"}, "notes_on_the_results": {"notes": ["Spin–orbit coupling doesn't change the gap in r²SCAN on this structure, and so is taken not to change HSE06's."]}, "run_times": {"this_property": ["HSE06 single point with band energies (74 atoms, 16 k-points, bands at 5 k-points): 2.4 min on 32 vCPUs (Intel Xeon).", "r²SCAN single point, 2 runs (74 atoms): 24 s (16 k-points) and 63 s (60 k-points) on 16 vCPUs (Intel Xeon).", "r²SCAN single point with band energies, 3 runs (74 atoms, 16 k-points): from 9 s (bands at 8 k-points) to 54 s (bands at 47 k-points) on 16 vCPUs, summing to 1.7 min.", "r²SCAN+SOC single point with band energies (74 atoms, 16 k-points, with a search for the band edges over many further k-points): 2.2 min on 16 vCPUs (AMD EPYC).", "Together these used 2.7 vCPU-hours.", "Of these, the runs added for a study of the band edges with spin–orbit coupling (methods run: r²SCAN, r²SCAN+SOC) used 85 vCPU-minutes.", "A calculation may also rest on runs that weren't added for it."]}}